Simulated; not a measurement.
{"formula": "PbVF5", "space_group": "I4/m", "property": "band gap and magnetic moments under pressure", "method": {"name": "r²SCAN+U (U = 1 eV on V), from cells of slightly less and more volume with the shape and atoms relaxed, at 0 K", "program": "dft", "known_error": "In our tests of r²SCAN on nine mostly stiff crystals without moments, the gap's dE/d ln V was on average 1.0 eV from the measured one and its dE/dP 7 meV per GPa, though a soft crystal's error per GPa can be many times that, and those tests say nothing of a magnet's slopes."}, "notes": ["The slopes leave out spin–orbit coupling, which can change them.", "The remaining notes are on the crystal's structure and ground state.", "In our tests on five chlorides and bromides, the gap in r²SCAN with a U was up to 1.5 eV too narrow. We have tested no fluoride, whose gap may be several eV too narrow.", "r²SCAN+U can choose the wrong magnetic order, or give one to a crystal that really has none."], "caution": "Some of these results are doubtful; see the notes after them.", "structure": {"cell": {"a": 14.566, "c": 7.528}, "sites": [["Pb", "8h", 0.0495, 0.2228, 0], ["Pb", "8h", 0.2616, 0.4179, 0], ["V", "4c", 0, 0.5, 0], ["V", "4e", 0, 0, 0.2515], ["V", "8h", 0.1847, 0.6643, 0], ["F", "2a", 0, 0, 0], ["F", "2b", 0, 0, 0.5], ["F", "4d", 0, 0.5, 0.25], ["F", "8h", 0.0611, 0.3828, 0], ["F", "8h", 0.1288, 0.5401, 0], ["F", "8h", 0.2186, 0.2581, 0], ["F", "16i", 0.0411, 0.8752, 0.2459], ["F", "16i", 0.0961, 0.7059, 0.1751], ["F", "16i", 0.1164, 0.2349, 0.3234]], "relaxed_in": "r²SCAN+U (U = 1 eV on V)", "starting_structure": "a calculated one from the Materials Cloud three-dimensional crystals database, as copied in the data set Massive Atomic Diversity"}, "values": {"gap_slope_with_pressure_meV_per_GPa": null, "gap_slope_with_log_volume_eV": null, "least_direct_gap_slope_with_log_volume_eV": null, "log_moment_slope_with_log_volume": null, "hydrostatic_bulk_modulus_GPa": null}, "ground_state": {"method": "r²SCAN+U", "program": "dft", "energy_above_hull_meV_per_atom": 17, "band_gap_eV": 1.04, "band_gap_with_spin_orbit_eV": 1.0, "magnetic_order": "ferrimagnetic", "kind_of_order_is_decided_in_this_method": false}, "notes_on_the_results": {"notes": ["Under pressure the cell has a strain that costs next to nothing, so no slope is given.", "A small strain leads to a lower energy, so the structure may be unstable, and these results are for it with its symmetry kept.", "The remaining notes are on the crystal's structure and ground state.", "The magnetic order is undecided, since the lowest states are too close to rank with confidence."]}, "run_times": {"this_property": ["r²SCAN+U relaxation in a fixed cell, 3 runs (56 atoms, 45 k-points, spin-polarised): from 6.8 min (4 steps) to 14 min (13 steps) on 16 vCPUs (Intel Xeon), summing to 35 min."]}}